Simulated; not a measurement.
{"formula": "Ba5SeS4", "space_group": "Immm", "property": "orbital make-up of the electronic states", "method": {"name": "r²SCAN+rVV10, with Löwdin's projections of the states", "program": "our DFT code", "known_error": "In our tests on 61 crystals, our DFT code and VASP agreed within 0.05 eV on a centre and 1 point on a share nine times in ten, but another choice of orbitals often changes a share by 10 to 60% of itself, and typically moves a centre by 0.1 eV, or by 0.3 for an early metal's d and 0.7 for a metal's p."}, "notes": ["Our DFT code projects the states on free atoms' orbitals, made orthogonal by Löwdin's method, and our own script averages over energy, so counts and shares are approximate.", "A shell's centre is the mean energy of the middle 80% of its filled states, over all its element's atoms, and its marks are the means around their 10% and 90% points. Its count includes its share of the bonds, so a formally empty shell has one too.", "Energies are from the valence-band top, and states are counted down to −17 eV. A shell may have gaps between its marks, so its centre is a mean and needn't be a level. Weight in a distant band can pull a mark far out, and the centre too.", "The shares of the highest filled and the lowest empty state are means over any states that are degenerate with them. Those within 0.3 eV can differ, since a flatter band nearby can outweigh that state.", "The rest of the states lies in shells that aren't named, such as most elements' outer s, or in no orbital, as between the atoms. Most metals' empty p shells aren't projected on, so their neighbours' counts and shares take in part of that weight.", "The empty d shell of Ba is projected on for the shares, and not for the counts.", "The d shell of Ba is wide enough to take in part of the neighbours' states, so its weight in the filled states can be too high.", "These states are calculated without spin–orbit coupling, which would split Ba 5p and Se 4p.", "The remaining notes are on the crystal's structure and ground state.", "The gap in r²SCAN+rVV10 is typically 20 to 30% too narrow, by our tests."], "values": {"filled_shells": {"Ba 5p": {"electrons_per_atom": 6.0, "centre_eV": -11.65, "lower_mark_eV": -12.3, "upper_mark_eV": -10.6}, "Se 4p": {"electrons_per_atom": 5.5, "centre_eV": -0.7, "lower_mark_eV": -1.5, "upper_mark_eV": -0.2}, "S 3p": {"electrons_per_atom": 5.5, "centre_eV": -0.83, "lower_mark_eV": -1.5, "upper_mark_eV": -0.4}}, "shares_within_0.3_eV_of_the_valence_band_top_percent": {"S 3p": 53, "Se 4p": 37, "Ba 5d": 7, "the rest": 4}, "shares_within_0.3_eV_of_the_conduction_band_bottom_percent": {"Ba 5d": 96, "S 3p": 2, "the rest": 2}, "shares_of_the_highest_filled_state_percent": {"S 3p": 49, "Se 4p": 46, "Ba 5d": 2, "the rest": 4}, "shares_of_the_lowest_empty_state_percent": {"Ba 5d": 98, "the rest": 2}}, "structure": {"cell": {"a": 4.548, "b": 6.44, "c": 22.755}, "sites": [["Ba", "2a", 0, 0, 0], ["Ba", "4i", 0, 0, 0.1993], ["Ba", "4i", 0, 0, 0.3964], ["Se", "2d", 0.5, 0, 0.5], ["S", "4j", 0.5, 0, 0.1005], ["S", "4j", 0.5, 0, 0.2984]], "relaxed_in": "r²SCAN+rVV10", "starting_structure": "a calculated one from the Alexandria database"}, "ground_state": {"method": "r²SCAN+rVV10", "program": "our DFT code", "energy_above_hull_meV_per_atom": 4, "magnetic_order": "none"}, "notes_on_the_results": {"notes": ["The highest energy at which Ba 5p holds most of the states is −11.42 eV, and the next band begins 0.55 eV above that."]}, "run_times": {"this_property": ["Our DFT code, r²SCAN+rVV10 single point with density of states, 2 runs (10 atoms, 6×6×6 k-mesh, 13×13×13 k-mesh for the density of states): 61 to 65 s each on 16 vCPUs (AMD EPYC).", "Of these, the runs added for the analysis of the shells (methods run: r²SCAN+rVV10) used 17 vCPU-minutes.", "Of these, the runs added for the analysis of the band edges (methods run: r²SCAN+rVV10) used 16 vCPU-minutes.", "A calculation may also rest on runs that weren't added for it."]}}